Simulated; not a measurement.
{"formula": "Cs2TlMg2Br7", "space_group": "I4/mmm", "property": "effective masses", "method": {"name": "r²SCAN+rVV10 without spin–orbit coupling or phonons, as the bare bands' conductivity masses, averaged over each edge's carriers at 300 K", "program": "The DFT code and BoltzTraP2 26.3.1", "known_error": "We have no test on bands as narrow as its holes', whose masses depend strongly on the functional, and whose real carriers often hop as small polarons, while in our tests the electrons' masses of 12 semiconductors were 8% off HSE06's."}, "notes": ["A carrier's mass is the harmonic mean over directions.", "The distance to the next band is the least at one k-point, among the states within 0.1 eV of the edge.", "Spin–orbit coupling on its heavy atoms can change the masses markedly.", "Values are capped at 50 mₑ. A heavier mass is only rough, and the interpolation's noise can make it far too light.", "Coordinates of k are in the reciprocal axes of the conventional cell.", "The remaining notes are on the crystal's structure and ground state.", "Without spin–orbit coupling, the gap in r²SCAN+rVV10 of a halide of Tl or Pb is typically about 10% too narrow."], "caution": "Some of these results are doubtful; see the notes after them.", "structure": {"cell": {"a": 5.307, "c": 27.894}, "sites": [["Cs", "4e", 0, 0, 0.181], ["Tl", "2a", 0, 0, 0], ["Mg", "4e", 0, 0, 0.4044], ["Br", "2b", 0, 0, 0.5], ["Br", "4e", 0, 0, 0.31], ["Br", "8g", 0, 0.5, 0.0902]], "relaxed_in": "r²SCAN+rVV10", "starting_structure": "a calculated one from the Alexandria database"}, "values": {"electron_mass_mₑ": 0.47, "electron_masses_by_direction_mₑ": {"in the ab plane": 0.35, "along c": 1.4}, "electron_density_of_states_mass_mₑ": 0.55, "effective_density_of_conduction_states_at_300_K_per_cm3": 1e+19, "conduction_bottom_at": "Γ", "distance_to_the_next_conduction_band_eV": 0.29, "hole_mass_mₑ": 4.0, "hole_masses_by_direction_mₑ": {"in the ab plane": 2.7, "along c": "over 50"}, "hole_density_of_states_mass_mₑ": 9.9, "effective_density_of_valence_states_at_300_K_per_cm3": 7.9e+20, "valence_top_at": "zone-boundary point k = (0.5, 0, 0.5)", "distance_to_the_next_valence_band_eV": 0.0}, "ground_state": {"method": "r²SCAN+rVV10", "program": "dft", "energy_above_hull_meV_per_atom": 46, "magnetic_order": "none"}, "notes_on_the_results": {"notes": ["Holes, whose edge lies at the zone-boundary point k = (0.5, 0, 0.5): 2.74 mₑ in the ab plane and 88 along c, with a harmonic mean of 4.05. Their density-of-states mass, with all bands and valleys, is 9.94 mₑ. At the edge's own wavevector, the next band lies 0.51 eV lower. Among the states within 0.1 eV of the edge, that vertical distance falls to zero.", "With spin–orbit coupling the conduction bottom is at a point near k = (0, 0, 0.33), so the electrons' masses may differ from these."]}, "run_times": {"this_property": ["r²SCAN+rVV10 single point with band energies, 2 runs (12 atoms, 25 k-points): 9 s (bands at 1 k-point) and 15 s (bands at 21 k-points) on 4 vCPUs (Intel Xeon).", "r²SCAN+rVV10 single point with band energies, 5 runs (12 atoms, 25 k-points): from 10 s (bands at 124 k-points) to 34 s (bands at 320 k-points) on 16 vCPUs (Intel Xeon), summing to 86 s.", "BoltzTraP2, band interpolation and Boltzmann transport (12 atoms, 6 bands, 353 irreducible k-points): 6 s on 4 vCPUs (AMD EPYC).", "Together these used 25 vCPU-minutes."]}}